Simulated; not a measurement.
{"formula": "In2TeSe", "space_group": "P-6m2", "property": "Pockels effect", "method": {"name": "r²SCAN perturbation theory for χ⁽²⁾, the Raman tensors and the Born charges, and r²SCAN+rVV10 finite displacements for the vibrations at Γ, in a clamped cell at 0 K and at low optical frequency", "program": "The DFT code, with our own scripts for combining those by Veithen, Gonze and Ghosez's formula", "known_error": "The error of these figures isn't known, since our tests against measurement counted no such run."}, "notes": ["The values leave out spin–orbit coupling."], "caution": "Some of these results are doubtful; see the notes after them.", "structure": {"cell": {"a": 4.169, "c": 17.249}, "sites": [["In", "2g", 0, 0, 0.0803], ["In", "2h", "1/3", "2/3", 0.419], ["Te", "2i", "2/3", "1/3", 0.1647], ["Se", "2g", 0, 0, 0.3504]], "relaxed_in": "r²SCAN+rVV10", "starting_structure": "a calculated one, made by putting other elements into a structure from the Materials Project or the Crystallography Open Database and relaxing it with the learned potential PET-OMat"}, "values": {"largest_r_pm_per_V": null, "largest_n3r_pm_per_V": null, "largest_n3r_over_the_permittivity_along_the_field_pm_per_V": null}, "ground_state": {"method": "r²SCAN+rVV10", "program": "dft", "energy_above_hull_meV_per_atom": 19, "magnetic_order": "none"}, "notes_on_the_results": {"notes": ["This run failed a check, so its figures are only in these notes, as calculated, and aren't given as values. In r²SCAN+rVV10 the least direct gap is only 0.40 eV, under our limit of 0.7 eV, below which a response of third order depends strongly on the gap, and may not be converged.", "The electrons' response keeps r²SCAN's own gap, which is about 0.4 eV on its k-mesh, though a mesh can miss the band edges. The cell is clamped, as above its acoustic resonances, so the part that a piezoelectric strain adds is left out.", "r in pm/V, with its electrons' and its ions' parts in brackets, and x along a and z along c: r₂₂ = +4.33 (+4.11, +0.22), and symmetry gives the rest.", "The largest coefficient for any polarisation of the light and direction of the field is 4.33 pm/V, for light polarised along a and a field at θ = 90° from z and φ = 90° from x. The clamped permittivity along that field is 11.6.", "Of that coefficient, taken as positive, the electrons give +4.11 pm/V and the ions +0.22. The ions' largest parts come from the vibrations at 18 cm⁻¹ (+0.25 pm/V, with its kinetic energy 55% on In, 23% on Te and 22% on Se), 168 cm⁻¹ (−0.15 pm/V, with 60% on Se and 40% on In) and 149 cm⁻¹ (+0.12 pm/V, with 52% on In and 48% on Te).", "The electrons' refractive index n at low frequency is 2.888 for light polarised across c and 2.937 along it. A field E changes the refractive index n by −n³rE/2.", "The product n³r reaches 104 pm/V, for about the same light and field as r.", "The ratio of n³r to the clamped permittivity along the field reaches 8.98 pm/V, for about the same light and field as r.", "The remaining notes are on the crystal's structure and ground state.", "In r²SCAN+rVV10, a gap as narrow as this crystal's is often half the real one, or less."]}, "run_times": {"this_property": ["r²SCAN DFPT Raman tensors and χ⁽²⁾ with their ground state (8 atoms, 72 k-points, 605-point k-mesh for the density and further k-points of its own for the field's response): 8.0 min on 16 vCPUs (AMD EPYC).", "r²SCAN+rVV10 finite-difference Γ-point phonons with their ground state (8 atoms, 243 k-points): 61 s on 16 vCPUs (AMD EPYC).", "r²SCAN DFPT permittivity and Born charges with their ground state (8 atoms, 243 k-points, further k-points of its own for the field's response): 10 min on 4 vCPUs (AMD EPYC 7R43).", "Together these used 3.1 vCPU-hours."]}}